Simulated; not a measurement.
{"formula": "C11H9ClN2", "space_group": "P-1", "property": "band gap", "method": {"name": "HSE06, without phonons or spin–orbit coupling, but for the values that name the coupling", "program": "dft", "known_error": ""}, "notes": ["Coordinates of k are in the reciprocal axes of the conventional cell."], "structure": {"cell": {"a": 3.775, "b": 10.66, "c": 12.387, "alpha": 64.93, "beta": 88.11, "gamma": 88.5}, "sites": [["C", "2i", -0.0001, 0.4261, 0.2344], ["C", "2i", 0.0039, 0.6644, 0.088], ["C", "2i", 0.0965, 0.5264, 0.1224], ["C", "2i", 0.1919, 0.5312, 0.6895], ["C", "2i", 0.19, 0.2944, 0.834], ["C", "2i", 0.2186, 0.1229, 0.6937], ["C", "2i", 0.2663, 0.0358, 0.6379], ["C", "2i", 0.2898, 0.3944, 0.721], ["C", "2i", 0.339, 0.0792, 0.8106], ["C", "2i", 0.4303, 0.9069, 0.6977], ["C", "2i", 0.4649, 0.1281, 0.1869], ["H", "2i", 0.0722, 0.3182, 0.2626], ["H", "2i", 0.0884, 0.7429, 0.0019], ["H", "2i", 0.0817, 0.2211, 0.6496], ["H", "2i", 0.171, 0.0681, 0.5482], ["H", "2i", 0.2522, 0.4964, 0.0618], ["H", "2i", 0.3465, 0.1062, 0.9644], ["H", "2i", 0.3408, 0.2283, 0.1354], ["H", "2i", 0.4549, 0.3679, 0.6605], ["H", "2i", 0.47, 0.8358, 0.6567], ["N", "2i", 0.2928, 0.1558, 0.8751], ["N", "2i", 0.495, 0.9544, 0.8692], ["Cl", "2i", 0.3293, 0.6556, 0.5504]], "relaxed_in": "r²SCAN+rVV10", "starting_structure": "a measured one from the Crystallography Open Database"}, "values": {"band_gap_eV": 3.67, "gap_type": "indirect", "valence_top_at": "Γ", "conduction_bottom_at": "zone-boundary point k = (0.5, 0.5, 0.5)", "least_direct_gap_eV": 3.75, "least_direct_gap_at": "zone-boundary point k = (0, 0, 0.5)", "band_gap_with_spin_orbit_eV": 3.67}, "ground_state": {"method": "r²SCAN+rVV10", "program": "dft", "energy_above_hull_meV_per_atom": 247, "band_gap_eV": 2.91, "magnetic_order": "none"}, "notes_on_the_results": {"notes": ["Spin–orbit coupling doesn't change the gap in r²SCAN on this structure, and so is taken not to change HSE06's."]}, "run_times": {"this_property": ["HSE06 single point with band energies (46 atoms, 20 k-points, bands at 5 k-points): 24 s on 16 vCPUs (AMD EPYC).", "r²SCAN single point, 2 runs (46 atoms): 5 s (20 k-points) and 14 s (90 k-points) on 16 vCPUs (AMD EPYC).", "r²SCAN single point with band energies, 3 runs (46 atoms, 20 k-points): from 7 s (bands at 15 k-points) to 34 s (bands at 106 k-points) on 16 vCPUs, summing to 52 s.", "r²SCAN+SOC single point with band energies (46 atoms, 20 k-points, with a search for the band edges over many further k-points): 20 s on 16 vCPUs (AMD EPYC).", "Together these used 31 vCPU-minutes.", "Of these, the runs added for a study of the band edges with spin–orbit coupling (methods run: r²SCAN, r²SCAN+SOC) used 24 vCPU-minutes.", "A calculation may also rest on runs that weren't added for it."]}}